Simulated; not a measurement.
{"formula": "Al2Te2IBr", "space_group": "Cm", "property": "effective masses", "method": {"name": "r²SCAN+rVV10 without spin–orbit coupling or phonons, as the bare bands' conductivity masses, averaged over each edge's carriers at 300 K", "program": "The DFT code and BoltzTraP2 26.3.1", "known_error": "In our tests against HSE06 with spin–orbit coupling, r²SCAN's mean masses were 8% off for the electrons of 12 semiconductors and 13% off for the holes of nine, which were mostly too light."}, "notes": ["A carrier's mass is the harmonic mean over directions.", "The distance to the next band is the least at one k-point, among the states within 0.1 eV of the edge.", "Spin–orbit coupling on its heavy atoms can change the masses markedly.", "Coordinates of k are in the reciprocal axes of the conventional cell.", "The remaining notes are on the crystal's structure and ground state.", "The gap in r²SCAN+rVV10 is typically 20 to 30% too narrow, by our tests.", "With spin–orbit coupling a gap in r²SCAN+rVV10 is usually too narrow, so it needn't be nearer the real one than the gap without."], "caution": "The crystal's structure or ground state is in some doubt; see the notes after the results.", "values": {"electron_mass_mₑ": 0.38, "electron_masses_by_direction_mₑ": {"along b": 0.15, "at 22° from c": 1.0, "at 2° from [101]": 6.7}, "electron_density_of_states_mass_mₑ": 1.0, "effective_density_of_conduction_states_at_300_K_per_cm3": 2.7e+19, "conduction_bottom_at": "zone-boundary point k = (0, 0, 0.5)", "distance_to_the_next_conduction_band_eV": 1.24, "hole_mass_mₑ": 0.95, "hole_masses_by_direction_mₑ": {"along b": 0.39, "at 19° from the normal to the ab plane": 2.6, "at 19° from a": 4.5}, "hole_density_of_states_mass_mₑ": 1.4, "effective_density_of_valence_states_at_300_K_per_cm3": 4.3e+19, "valence_top_at": "Γ", "distance_to_the_next_valence_band_eV": 0.06}, "structure": {"cell": {"a": 15.705, "b": 4.085, "c": 6.686, "beta": 94.14}, "sites": [["Al", "2a", 0, 0, 0], ["Al", "2a", 0.3394, 0, 0.0816], ["Te", "2a", 0.4985, 0, 0.2542], ["Te", "2a", 0.8406, 0, 0.8272], ["I", "2a", 0.2283, 0, 0.3291], ["Br", "2a", 0.1006, 0, 0.7725]], "relaxed_in": "r²SCAN+rVV10", "starting_structure": "a calculated one from the Open Quantum Materials Database"}, "ground_state": {"method": "r²SCAN+rVV10", "program": "dft", "energy_above_hull_meV_per_atom": 19, "magnetic_order": "none"}, "notes_on_the_results": {"notes": ["The remaining notes are on the crystal's structure and ground state.", "The crystal's relaxation moved far from the starting structure."]}, "run_times": {"this_property": ["r²SCAN+rVV10 single point with band energies, 2 runs (6 atoms, 48 k-points): 18 s (bands at 73 k-points) and 19 s (bands at 69 k-points) on 4 vCPUs.", "r²SCAN+rVV10 single point with band energies, 4 runs (6 atoms, 48 k-points): from 6 s (bands at 254 k-points) to 9 s (bands at 320 k-points) on 16 vCPUs (AMD EPYC), summing to 29 s.", "BoltzTraP2, band interpolation and Boltzmann transport (6 atoms, 3 bands, 530 irreducible k-points): 22 s on 4 vCPUs (Intel Xeon).", "Together these used 12 vCPU-minutes."]}}